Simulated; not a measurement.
{"formula": "ScZrZn2Ga2", "space_group": "P-3m1", "property": "electric field gradients and quadrupole couplings", "method": {"name": "r²SCAN", "program": "dft", "known_error": "In our tests on 74 crystals, 83 quadrupole couplings of various elements lay typically 10% from the measured ones, and within 25% four times in five, though small ones can be far off."}, "notes": ["The gradients are for atoms at rest. Vzz is the tensor's principal value of largest size. A coupling is the size of eQVzz/h, for the isotope's tabulated quadrupole moment Q (Stone, IAEA, INDC(NDS)-0833, 2021)."], "caution": "Some of these results are doubtful; see the notes after them.", "structure": {"cell": {"a": 4.268, "c": 6.507}, "sites": [["Sc", "1a", 0, 0, 0], ["Zr", "1b", 0, 0, 0.5], ["Zn", "2d", "1/3", "2/3", 0.2459], ["Ga", "2d", "1/3", "2/3", 0.7545]], "relaxed_in": "r²SCAN", "starting_structure": "a calculated one from the Open Quantum Materials Database"}, "values": {"sites": {"Sc": {"Vzz_1e21_V_per_m2": -3.19, "asymmetry": 0.0, "isotope": "45Sc", "quadrupole_coupling_size_MHz": 17.0, "highest_NQR_line_MHz": 3.64}, "Zr": {"Vzz_1e21_V_per_m2": -8.22, "asymmetry": 0.0, "isotope": "91Zr", "quadrupole_coupling_size_MHz": 35.0, "highest_NQR_line_MHz": 10.5}, "Zn": {"Vzz_1e21_V_per_m2": 4.65, "asymmetry": 0.0, "isotope": "67Zn", "quadrupole_coupling_size_MHz": 13.7, "highest_NQR_line_MHz": 4.11}, "Ga": {"Vzz_1e21_V_per_m2": 5.06, "asymmetry": 0.0, "Vzz_axis": "along c", "isotope": "69Ga", "quadrupole_coupling_size_MHz": 20.9, "highest_NQR_line_MHz": 10.5}}}, "ground_state": {"method": "r²SCAN", "program": "dft", "energy_above_hull_meV_per_atom": 22, "magnetic_order": "none"}, "notes_on_the_results": {"notes": ["By Löwdin's projections, Ga's p orbital along the axis of Vzz holds 1.00 electrons, and the two across it 1.06 each on average. These counts move charge from anions to cations, so they compare only between sites with like neighbours, and to about 0.03 electron. In our tests an imbalance of under 0.2 electron followed the gradient poorly.", "At Sc, Zr and Zn, a coarser mesh of k-points may change the gradient by up to a quarter, or by 0.04 × 10²¹ V/m² where it is small."]}, "run_times": {"this_property": ["r²SCAN single point with electric field gradients (6 atoms, 4,500 k-points): 12 s on 16 vCPUs (AMD EPYC).", "r²SCAN single point with electric field gradients (6 atoms, 2,250 k-points): 27 s on 4 vCPUs (AMD EPYC).", "r²SCAN single point (6 atoms, 972 k-points): 21 s on 4 vCPUs (AMD EPYC).", "Together these used 6.4 vCPU-minutes."]}}